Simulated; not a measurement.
{"formula": "Ce3MnGaS7", "space_group": "P6_3", "property": "a calculation that gave no result", "of": {"calculation": "the dielectric response"}, "method": {"name": "the dielectric response, for the crystal as relaxed in r²SCAN", "program": "dft"}, "notes": ["Perturbation theory here doesn't take r²SCAN with spin. So this calculation moves atoms for the vibrations and the Born charges, and takes the electronic permittivity from HSE06, or failing that from PBEsol. It also repeats the whole in PBEsol, for comparison.", "The remaining notes are on the crystal's structure and ground state.", "r²SCAN leaves the 4f electron of trivalent Ce at the Fermi level, which can make an insulator a metal. A partly filled 4f shell has several states in r²SCAN, and a calculation can end in one that is up to 0.1 eV per atom above the lowest.", "r²SCAN can choose the wrong magnetic order, or give one to a crystal that really has none."], "caution": "The crystal's structure or ground state is in some doubt; see the notes after the results.", "structure": {"cell": {"a": 10.128, "c": 6.079}, "sites": [["Ce", "6c", 0.1438, 0.3755, 0], ["Mn", "2a", 0, 0, 0.2903], ["Ga", "2b", "1/3", "2/3", 0.4186], ["S", "2b", "1/3", "2/3", 0.7872], ["S", "6c", 0.0923, 0.2356, 0.5495], ["S", "6c", 0.0974, 0.5788, 0.2696]], "relaxed_in": "r²SCAN", "starting_structure": "a calculated one from the Open Quantum Materials Database"}, "ground_state": {"method": "r²SCAN", "program": "dft", "energy_above_hull_meV_per_atom": 0, "magnetic_order": "antiferromagnetic", "kind_of_order_is_decided_in_this_method": false}, "notes_on_the_results": {"notes": ["The electrons, or their response, did not reach self-consistency.", "The remaining notes are on the crystal's structure and ground state.", "The magnetic order is undecided, since the lowest states are too close to rank with confidence.", "Beside the open 4f shell of trivalent Ce, the gap in r²SCAN usually opens at the 4f levels, and one of this size was typically a third of HSE06's in our tests."]}, "run_times": {"this_calculation": ["r²SCAN finite-difference Γ-point phonons with their ground state, with its SCF unconverged, 2 runs (24 atoms, 45 k-points, spin-polarised): 4.0 to 8.4 min each on 16 vCPUs (AMD EPYC)."]}}